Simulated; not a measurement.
{"formula": "SrRh2(SeO3)4", "space_group": "P2/m", "property": "Seebeck coefficient against doping and temperature", "of": {"carriers": "holes"}, "method": {"name": "Boltzmann equation at a constant relaxation time, on r²SCAN's bands with spin–orbit coupling", "program": "The DFT code and BoltzTraP2 26.3.1", "known_error": "In our only tests with gaps over 1 eV in r²SCAN, on three oxides and TiCoSb, whose gaps reach 2.2 eV, it fell short of all 14 measured coefficients, typically by a third."}, "notes": ["BoltzTraP2 interpolated the bands from 337 k-points that symmetry leaves distinct, and misses further points near the edges by about 1 meV.", "Each mass is that of one parabolic band with as many holes and the same conductivity or Seebeck coefficient.", "While one sign of carrier conducts, the coefficient depends on how the relaxation time changes with energy, and not on its length. The second set of values has scattering in proportion to the density of states, which in doped crystals missed measurements by more, nearly always falling short, and sometimes had the wrong sign.", "The highest power factor is sought among the dopings of 10¹⁷ to 10²¹ per cm³ that give the coefficient the carriers' own sign, and leave the Fermi level within 0.5 eV of the gap.", "Doping only moves the Fermi level in the static crystal's bands, which is crude at 10²¹ per cm³. Phonon drag and polarons are left out, and whether the crystal can be so doped or so heated isn't calculated.", "The remaining notes are on the crystal's structure and ground state.", "In our tests on compounds of Rh, Ir, Pd, Pt or Au with oxygen or a halogen, the gap in r²SCAN was typically 30 to 50% narrower than HSE06's, which may itself be too wide."], "caution": "Some of these results are doubtful; see the notes after them.", "structure": {"cell": {"a": 7.026, "b": 5.383, "c": 7.021, "beta": 91.63}, "sites": [["Sr", "1a", 0, 0, 0], ["Rh", "1c", 0, 0, 0.5], ["Rh", "1e", 0.5, 0.5, 0], ["Se", "2m", 0.4176, 0, 0.7746], ["Se", "2n", 0.213, 0.5, 0.3995], ["O", "2m", 0.2829, 0, 0.5702], ["O", "2n", 0.4144, 0.5, 0.2734], ["O", "4o", 0.0785, 0.2587, 0.3026], ["O", "4o", 0.314, 0.2335, 0.9071]], "relaxed_in": "r²SCAN", "starting_structure": "a guess, made by putting other elements into another crystal's structure, and relaxing or resizing it with learned potentials"}, "values": {"net_doping_per_cm3": [1e+18, 1e+19, 1e+20, 1e+21], "seebeck_coefficient_microvolt_per_K": {"300 K": [693, 495, 299, 109], "600 K": [746, 548, 349, 148], "900 K": [772, 574, 376, 175]}, "seebeck_coefficient_with_scattering_by_density_of_states_microvolt_per_K": {"300 K": [661, 463, 275, 130], "600 K": [746, 548, 351, 152], "900 K": [765, 567, 368, 163]}, "seebeck_coefficient_by_axis_microvolt_per_K": {"best conducting": {"300 K": [704, 506, 309, 114], "600 K": [749, 550, 351, 146], "900 K": [768, 570, 371, 168]}, "second": {"300 K": [619, 421, 223, 37], "600 K": [712, 514, 319, 166], "900 K": [807, 612, 417, 250]}, "third": {"300 K": [632, 433, 235, 20], "600 K": [722, 524, 328, 170], "900 K": [821, 628, 432, 262]}}, "conductivity_over_relaxation_time_1e18_per_ohm_m_s": {"300 K": [0.0078, 0.078, 0.77, 7.1], "600 K": [0.0069, 0.069, 0.69, 6.5], "900 K": [0.0061, 0.061, 0.61, 5.7]}, "conductivity_over_relaxation_time_by_axis_1e18_per_ohm_m_s": {"best conducting": {"300 K": [0.02, 0.2, 2.0, 20], "600 K": [0.019, 0.19, 1.9, 18], "900 K": [0.017, 0.17, 1.7, 16]}, "second": {"300 K": [0.0018, 0.017, 0.16, 0.75], "600 K": [0.00092, 0.0092, 0.088, 0.66], "900 K": [0.00082, 0.0082, 0.082, 0.79]}, "third": {"300 K": [0.0013, 0.013, 0.12, 0.6], "600 K": [0.00076, 0.0076, 0.073, 0.53], "900 K": [0.00073, 0.0072, 0.072, 0.68]}}, "undoped_seebeck_coefficient_microvolt_per_K": {"900 K": -285}, "undoped_seebeck_coefficient_with_scattering_by_density_of_states_microvolt_per_K": {"900 K": -31}, "undoped_seebeck_coefficient_by_axis_microvolt_per_K": {"best conducting": {"900 K": -192}, "second": {"900 K": -817}, "third": {"900 K": -567}}, "undoped_conductivity_over_relaxation_time_1e18_per_ohm_m_s": {"900 K": 0.00031}, "undoped_conductivity_over_relaxation_time_by_axis_1e18_per_ohm_m_s": {"best conducting": {"900 K": 0.00077}, "second": {"900 K": 9.9e-05}, "third": {"900 K": 6.4e-05}}, "undoped_carriers_of_each_sign_per_cm3": {"900 K": 1.9e+16}, "fermi_level_below_the_valence_band_top_eV": {"300 K": [-0.15, -0.09, -0.02, 0.06], "600 K": [-0.34, -0.22, -0.1, 0.04], "900 K": [-0.55, -0.37, -0.19, 0.01]}, "conductivity_mass_in_electron_masses": {"300 K": [3.6, 3.6, 3.6, 4.0], "600 K": [4.1, 4.1, 4.1, 4.4], "900 K": [4.6, 4.6, 4.6, 4.9]}, "seebeck_mass_in_electron_masses": {"300 K": [4.7, 4.7, 4.7, 4.0], "600 K": [3.5, 3.5, 3.5, 3.0], "900 K": [2.9, 2.9, 2.9, 2.6]}, "highest_power_factor_over_relaxation_time_1e10_W_per_m_K2_s": {"300 K": 10, "600 K": 15, "900 K": 18}, "doping_at_that_power_factor_per_cm3": {"300 K": 5e+20, "600 K": 7e+20, "900 K": 9e+20}, "seebeck_coefficient_at_that_power_factor_microvolt_per_K": {"300 K": 172, "600 K": 185, "900 K": 188}, "gap_of_these_bands_eV": 1.72}, "ground_state": {"method": "r²SCAN", "program": "dft", "energy_above_hull_meV_per_atom": 0, "magnetic_order": "none"}, "notes_on_the_results": {"notes": ["The bands have a gap of 1.72 eV, against a gap of 1.72 eV without spin–orbit coupling.", "Within 0.3 eV of their top, the valence bands have maxima at the zone-boundary point k = (0, 0.5, 0.5) (one valley), at the zone-boundary point k = (0.5, 0, −0.5) (one valley, 0.22 eV lower) and at the zone-boundary point k = (0.5, 0.5, 0) (one valley, 0.25 eV lower). Here k is in the reciprocal axes of the conventional cell. Valleys with a barrier of under 15 meV between them count as one.", "The undoped values hang on the gap, and the coefficient above all on the assumption that electrons and holes have the same relaxation time. At 900 K they hold only for a perfect crystal, since a real one's defects can outnumber so few carriers. At 900 K the coefficient can be tens of μV/K off, since the sums count no state over 18 kT from the Fermi level. At 300 and 600 K the gap is too wide for the sums to give them.", "The values without an axis are for grains of all orientations side by side. In so low a symmetry the axes are the conductivity's principal ones, which are found anew at each doping and temperature. It can conduct under 5% as well along the second and along the third as it does at best, so the coefficient there is of little use."]}, "run_times": {"this_property": ["r²SCAN+SOC single point with band energies, 3 runs (19 atoms, 48 k-points): from 33 s (bands at 50 k-points) to 84 s (bands at 215 k-points) on 16 vCPUs, summing to 2.8 min.", "BoltzTraP2, band interpolation and Boltzmann transport (19 atoms, 10 bands, 337 irreducible k-points): 5 s on 4 vCPUs (Intel Xeon).", "BoltzTraP2, band interpolation and search for valleys (19 atoms, 10 bands, 337 irreducible k-points): 3 s on 4 vCPUs (Intel Xeon).", "Together these used 46 vCPU-minutes."]}}